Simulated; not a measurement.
{"formula": "Ni5Pt", "space_group": "Cmmm", "property": "band gap", "method": {"name": "HSE06, without phonons or spin–orbit coupling", "program": "dft", "known_error": "In our tests HSE06 closed several narrow gaps, of up to 0.3 eV, and an optical one of 0.75 eV. A zero can also be false where the real crystal has a lower symmetry."}, "notes": ["The remaining notes are on the crystal's structure and ground state.", "r²SCAN can give a metal moments that are too large, or that the real one lacks, and can choose the wrong order."], "structure": {"cell": {"a": 3.586, "b": 10.673, "c": 3.585}, "sites": [["Ni", "2a", 0, 0, 0], ["Ni", "4i", 0, 0.3286, 0], ["Ni", "4j", 0, 0.1712, 0.5], ["Pt", "2c", 0.5, 0, 0.5]], "relaxed_in": "r²SCAN", "starting_structure": "a calculated one from the Alexandria database"}, "values": {"band_gap_eV": 0.0}, "ground_state": {"method": "r²SCAN", "program": "dft", "energy_above_hull_meV_per_atom": 8, "band_gap_eV": 0.0, "band_gap_with_spin_orbit_eV": 0.0, "magnetic_order": "ferromagnetic"}, "notes_on_the_results": {"notes": ["Neither spin has a gap at the Fermi level in HSE06."]}, "run_times": {"this_property": ["HSE06 single point with band energies (6 atoms, 256 k-points, bands at 9 k-points, spin-polarised): 11 min on 16 vCPUs (AMD EPYC).", "HSE06 single point (6 atoms, 256 k-points, spin-polarised): 2.6 min on 16 vCPUs (AMD EPYC).", "Together these used 3.7 vCPU-hours."]}}